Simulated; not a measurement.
{"formula": "Tl3TmSc2Te6", "space_group": "C2/m", "property": "relaxed structure and formation energy", "method": {"name": "r²SCAN+rVV10", "program": "our DFT code"}, "notes": ["A learned potential took the relaxation's first steps, and DFT finished it. No distortion of lower symmetry was looked for, except any that an order of spins or orbitals brings, so the crystal may be unstable against one.", "The values with spin–orbit coupling rest on a further run, with no atom moved. All the others leave it out. In our tests on six compounds, our DFT code and VASP differed by 0.01 eV per atom on average in the coupling's effect on the formation energy.", "The hull is built from a list of measured and predicted phases of these elements, in the same method. Most of those were relaxed by a learned potential and then loosely by DFT, which in a few left the potential's cell as it was.", "A label such as Tl1 counts that element's sites, in the structure's order.", "Our list of phases has no other structure of this formula, so none was compared.", "Tm is calculated as trivalent, with its 4f electrons held in the core, so their moment and levels are left out. Its PAW file is pslibrary's, regenerated with an added f projector that was set by agreement with VASP.", "Holding 4f in the core leaves false steps in formation energy from one lanthanide to the next. The energy above the hull mostly cancels these steps. A frozen 4f shell overstates the lanthanides' contraction. In our r²SCAN tests against measured cells, insulators' volumes were typically 2% too large with Pr or Nd and 1 to 2% too small with Dy to Tm, against 0.5% too large with Y, La or Lu. Tm's empty 4f level may really lie below the conduction band, and narrow the gap.", "Without spin–orbit coupling, a narrow gap in r²SCAN+rVV10 of a compound of Sb, Te, Hg or Tl can be too wide as well as too narrow.", "Its values with spin–orbit coupling are our DFT code's without it, plus the changes that VASP finds in r²SCAN, since our DFT code can't add it with our PAW files that hold 4f electrons in the core."], "caution": "Some of these results are doubtful; see the notes after them.", "structure": {"cell": {"a": 7.398, "b": 12.805, "c": 8.429, "beta": 106.99}, "sites": [["Tl", "2a", 0, 0, 0], ["Tl", "4g", 0, 0.3369, 0], ["Tm", "2d", 0, 0.5, 0.5], ["Sc", "4h", 0, 0.1671, 0.5], ["Te", "4i", 0.2266, 0, 0.705], ["Te", "8j", 0.2401, 0.3293, 0.7081]], "relaxed_in": "r²SCAN+rVV10", "before_relaxation": {"source": "a calculated one from the Alexandria database", "space_group": "C2/m", "cell": {"a": 7.472, "b": 12.935, "c": 8.521, "beta": 107}, "sites": [["Tl", "2a", 0, 0, 0], ["Tl", "4g", 0, 0.3369, 0], ["Tm", "2d", 0, 0.5, 0.5], ["Sc", "4h", 0, 0.1671, 0.5], ["Te", "4i", 0.2255, 0, 0.7034], ["Te", "8j", 0.2399, 0.329, 0.7062]]}}, "values": {"formation_energy_eV_per_atom": -1.12, "energy_above_hull_meV_per_atom": 2, "band_gap_eV": 0.34, "gap_is_direct": false, "least_direct_gap_eV": 0.79, "density_g_per_cm3": 7.12, "volume_Å3_per_atom": 31.82, "magnetic_order_without_4f_moments": "none", "formation_energy_with_spin_orbit_eV_per_atom": -1.084, "dimensions_of_bonding": 3, "is_polar": false, "nearest_neighbours_Å": {"Sc–Te": 2.95, "Tm–Te": 3.02, "Tl–Te": 3.38}, "neighbours": {"Tl1": "6 Te (2 at 3.38 and 4 at 3.43 Å) [TlTe₆ octahedron, angles 77 to 103°]", "Tl2": "6 Te (2 at 3.39, 2 at 3.42 and 2 at 3.43 Å) [TlTe₆ octahedron, angles 76 to 105°]", "Tm": "6 Te (2 at 3.02 and 4 at 3.03 Å) [TmTe₆ octahedron]", "Sc": "6 Te (4 at 2.95 and 2 at 2.96 Å) [ScTe₆ octahedron]", "Te1": "2 Sc at 2.95 Å, 1 Tm at 3.02 Å and 3 Tl (1 at 3.38 and 2 at 3.42 Å)", "Te2": "2 Sc at 2.95 and 2.96 Å, 1 Tm at 3.03 Å and 3 Tl (1 at 3.39 and 2 at 3.43 Å)"}, "lowest_mixture_of_other_formulas": [{"formula": "TlScTe2", "space_group": "R-3m", "share_of_atoms": 0.667, "formation_energy_eV_per_atom": -1.079, "structure_is_from": "the Materials Project"}, {"formula": "TlTmTe2", "space_group": "R-3m", "share_of_atoms": 0.333, "formation_energy_eV_per_atom": -1.208, "structure_is_from": "the Materials Project"}], "energy_above_that_mixture_meV_per_atom": 2}, "notes_on_the_results": {"notes": ["With a gap as narrow as this crystal's, r²SCAN+rVV10 can put the wrong valley lowest, as it does in Ge.", "Through its 6 Te, each Tl shares edges with 6 Tl, 2 Tm and 4 Sc, and corners with 2 Tm and 4 Sc. Through its 6 Te, Tm shares edges with 6 Tl and 6 Sc, and corners with 6 Tl. Through its 6 Te, Sc shares edges with 6 Tl, 3 Tm and 3 Sc, and corners with 6 Tl.", "The formation energy is relative to hcp Tl, hcp Tm (taken without spin, though weak 5d moments would lower that metal by about 25 meV per atom in r²SCAN with 4f frozen), hcp Sc (ferromagnetic in r²SCAN+rVV10, unlike the real metal; the moments lower that metal by about 40 meV per Sc atom) and trigonal Te.", "No moments survive from a start with parallel spins.", "The band gap is indirect, from the zone-boundary point k = (0, 0, 0.5) to the zone-boundary point k = (0, 1, 0.5). The least direct gap lies at the zone-boundary point k = (0, 0, 0.5). The calculation leaves out spin–orbit coupling, which may narrow or close its gap. In our tests on 202 insulators with thallium, it took 0.15 eV off the gap in the median, and up to 1.0. Here k is in the reciprocal axes of the conventional cell.", "In VASP's r²SCAN, the gap with spin–orbit coupling is 0.23 eV, against 0.36 eV without it. Its band edges weren't searched for again with spin–orbit coupling, so its gap with that may be too wide. Its two gaps alone don't show whether spin–orbit coupling has inverted the bands. That doesn't show what the gap in our DFT code's r²SCAN+rVV10 would be with the coupling."], "on_the_method": {"known_error": "On compounds with a large volume per atom in our tests, it missed measured formation enthalpies by 0.06 eV per atom and volumes by 1.7% on average. Its competing phases and elements may have used any of our builds. Put on one zero, their energies agreed within 0.13 meV per atom in nine of ten, but about one magnetic run in fifty ended in another state."}}, "run_times": {"relaxation_and_ground_state": ["The learned potential PET-OMat, first guess at the structure, which DFT may not use (12 atoms): 8 s on 4 vCPUs (Intel Xeon).", "Our DFT code, r²SCAN+rVV10 single point (12 atoms, 3×3×3 k-mesh, spin-polarised): 32 s on 4 vCPUs (Intel Xeon).", "Our DFT code, r²SCAN+rVV10 single point (12 atoms, 128 k-points): 16 s on 16 vCPUs (Intel Xeon).", "Our DFT code, r²SCAN+rVV10 relaxation, 2 runs (12 atoms): 6 s (100 k-points, 2 steps) and 11 s (48 k-points, 6 steps) on 16 vCPUs.", "Our DFT code, r²SCAN+rVV10 single point with band energies, 3 runs (12 atoms, 63 k-points): from 11 s (bands at 136 k-points) to 28 s (bands at 66 k-points) on 16 vCPUs, summing to 54 s."]}}